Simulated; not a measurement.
{"formula": "SrEuTe2", "space_group": "R-3m", "property": "Mössbauer parameters", "of": {"nucleus": "151Eu"}, "method": {"name": "r²SCAN+rVV10", "program": "dft", "known_error": "In our tests its isomer shifts missed 26 measured ones by 1.3 mm/s on average, of a range of 14."}, "notes": ["The parameters are for atoms at rest. Velocities are for the γ ray of 21.54 keV. The coupling is eQVzz, for the ground level's tabulated quadrupole moment Q of +903 mb (Stone, IAEA, INDC(NDS)-0833, 2021).", "The isomer shift is against EuF₃, from the density at the nucleus by a straight line that is fitted to the measured shifts of 26 sites. It spreads the shifts of Eu(II) about half as widely again as they are measured. For Eu(III) it has held only in oxides and a fluoride. Beside Cl and Br, r²SCAN left that ion partly divalent, and its shift 4 mm/s too low. We haven't compared this nucleus's calculated couplings with measured ones.", "Spin–orbit coupling is left out, which can move the gradients at and beside Eu and Te. In our tests it moved some heavy elements' by next to nothing, and Bi's in Bi₂Se₃ by over half.", "The gradients are those of the magnetic state, whose order, uneven filling of the orbitals or slight distortion can give a site a gradient or an asymmetry that the structure's symmetry forbids.", "In a metal, Eu that is really trivalent or of intermediate valence can come out too nearly divalent, with a shift that is several mm/s too low.", "The remaining notes are on the crystal's structure and ground state.", "r²SCAN can make the volume of a compound of divalent Eu 5% too small."], "caution": "The crystal's structure or ground state is in some doubt; see the notes after the results.", "structure": {"cell": {"a": 4.662, "c": 22.867}, "sites": [["Sr", "3a", 0, 0, 0], ["Eu", "3b", 0, 0, 0.5], ["Te", "6c", 0, 0, 0.2483]], "relaxed_in": "r²SCAN+rVV10", "starting_structure": "a calculated one from the Materials Project"}, "values": {"sites": {"Eu": {"isomer_shift_mm_per_s": -12.4, "quadrupole_coupling_mm_per_s": 0.38, "Vzz_1e21_V_per_m2": 0.3, "asymmetry": 0, "Vzz_axis": "along c"}}}, "ground_state": {"method": "r²SCAN+rVV10", "program": "dft", "energy_above_hull_meV_per_atom": 6, "magnetic_order": "ferromagnetic", "kind_of_order_is_decided_in_this_method": false}, "notes_on_the_results": {"notes": ["No hyperfine field is given, since in our tests at Eu and Gd its contact part was 3 to 8 times the whole measured field.", "The remaining notes are on the crystal's structure and ground state.", "The magnetic order is undecided, since the lowest states are too close to rank with confidence.", "r²SCAN puts europium's filled 4f states too high, which often closes a gap, and then makes its magnetic order unreliable. In that functional the crystal's electrons nearly fill whole bands, so the real one may well be a semiconductor.", "Spin–orbit coupling takes the ground state's density of states at the Fermi level from 0.10 to 1.10 per eV per atom. So large a change may come from a sharp peak, and is then unreliable.", "r²SCAN+rVV10 can choose the wrong magnetic order in a metal."]}, "run_times": {"this_property": ["r²SCAN+rVV10 single point with electric field gradients, 2 runs (4 atoms, spin-polarised): 43 s (2,916 k-points) and 1.7 min (6,912 k-points) on 16 vCPUs (Intel Xeon)."]}}